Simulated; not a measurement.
{"formula": "InGa2", "space_group": "Cmmm", "property": "electric field gradients and quadrupole couplings", "method": {"name": "r²SCAN", "program": "dft", "known_error": "In our tests on 74 crystals, 83 quadrupole couplings of various elements lay typically 10% from the measured ones, and within 25% four times in five, though small ones can be far off."}, "notes": ["The gradients are for atoms at rest. Vzz is the tensor's principal value of largest size. A coupling is the size of eQVzz/h, for the isotope's tabulated quadrupole moment Q (Stone, IAEA, INDC(NDS)-0833, 2021). A site's number counts its element's sites in the structure's order.", "Spin–orbit coupling is left out, which can move the gradients at and beside In. In our tests it moved some heavy elements' by next to nothing, and Bi's in Bi₂Se₃ by over half."], "caution": "Some of these results are doubtful; see the notes after them.", "values": {"sites": {"In": {"Vzz_1e21_V_per_m2": -1.8, "asymmetry": 0.05, "isotope": "115In", "quadrupole_coupling_size_MHz": 33.7, "highest_NQR_line_MHz": 5.61}, "Ga1": {"Vzz_1e21_V_per_m2": 5.38, "asymmetry": 0.24, "Vzz_axis": "along a", "isotope": "69Ga", "quadrupole_coupling_size_MHz": 22.2, "highest_NQR_line_MHz": 11.2}, "Ga2": {"Vzz_1e21_V_per_m2": 1.64, "asymmetry": 0.86, "Vzz_axis": "along a", "isotope": "69Ga", "quadrupole_coupling_size_MHz": 6.78, "highest_NQR_line_MHz": 3.79}, "Ga3": {"Vzz_1e21_V_per_m2": -2.18, "asymmetry": 0.89, "Vzz_axis": "along c", "isotope": "69Ga", "quadrupole_coupling_size_MHz": 9.0, "highest_NQR_line_MHz": 5.06}}}, "structure": {"cell": {"a": 4.749, "b": 13.093, "c": 4.024}, "sites": [["In", "4i", 0, 0.33, 0], ["Ga", "2a", 0, 0, 0], ["Ga", "2c", 0.5, 0, 0.5], ["Ga", "4j", 0, 0.1436, 0.5]], "relaxed_in": "r²SCAN", "starting_structure": "a calculated one from the Alexandria database"}, "ground_state": {"method": "r²SCAN", "program": "dft", "energy_above_hull_meV_per_atom": 118, "magnetic_order": "none"}, "notes_on_the_results": {"notes": ["At Ga2, a coarser mesh of k-points changes the gradient by 22%.", "At Ga3, a coarser mesh of k-points changes the gradient by 5%.", "By Löwdin's projections, Ga1's p orbital along the axis of Vzz holds 0.53 electrons, and the two across it 0.64 each on average; Ga2's p orbital along the axis of Vzz holds 0.56 electrons, and the two across it 0.62 each on average; Ga3's p orbital along the axis of Vzz holds 0.62 electrons, and the two across it 0.58 each on average. These counts move charge from anions to cations, so they compare only between sites with like neighbours, and to about 0.03 electron. In our tests an imbalance of under 0.2 electron followed the gradient poorly.", "At In, a coarser mesh of k-points may change the gradient by up to a quarter, or by 0.04 × 10²¹ V/m² where it is small.", "Where the asymmetry is near 1, Vzz's sign and axis say little.", "The remaining notes are on the crystal's structure and ground state.", "Another structure of this formula, one from Alexandria in space group C2/m, lies 56 meV per atom below the crystal."]}, "run_times": {"this_property": ["r²SCAN single point with electric field gradients (6 atoms, 3,234 k-points): 22 s on 16 vCPUs (Intel Xeon).", "r²SCAN single point with electric field gradients (6 atoms, 1,500 k-points): 41 s on 4 vCPUs (Intel Xeon).", "r²SCAN single point (6 atoms, 768 k-points): 28 s on 4 vCPUs (Intel Xeon).", "Together these used 10 vCPU-minutes."]}}